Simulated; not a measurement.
{"formula": "Na3Cr3VO8", "space_group": "C2", "property": "band gap", "method": {"name": "HSE06, without phonons or spin–orbit coupling", "program": "dft", "known_error": "In our tests on 44 magnetic insulators of 3d metals, HSE06 missed the measured gap, mostly an edge of absorption, by 0.7 eV on average, and was usually too wide."}, "notes": ["Whether the gap is direct is judged in the zone of the magnetic cell, which is twice as large as the crystal's primitive cell and folds its bands.", "Excitations within a partly filled d shell can absorb light far below this gap.", "The remaining notes are on the crystal's structure and ground state.", "r²SCAN+U can choose the wrong magnetic order, or give one to a crystal that really has none.", "With a U, an order of the d orbitals can distort a crystal far more than it really does."], "caution": "The crystal's structure or ground state is in some doubt; see the notes after the results.", "values": {"band_gap_eV": 2.85, "gap_type": "indirect", "least_direct_gap_eV": 3.03, "sizes_of_the_largest_moments_within_atomic_spheres_μB": {"Cr": 2.47, "V": 0.79}}, "structure": {"cell": {"a": 10.238, "b": 5.882, "c": 6.38, "beta": 122.26}, "sites": [["Na", "2a", 0, 0, 0], ["Na", "4c", 0.2498, 0.2476, 0.9997], ["Cr", "2b", 0, 0.5004, 0.5], ["Cr", "4c", 0.249, 0.746, 0.4988], ["V", "2b", 0, 0.9996, 0.5], ["O", "4c", 0.0171, 0.7586, 0.3103], ["O", "4c", 0.0183, 0.2415, 0.3126], ["O", "4c", 0.2272, 0.9964, 0.6926], ["O", "4c", 0.2317, 0.4964, 0.6967]], "relaxed_in": "r²SCAN+U (U = 1 eV on Cr and 1 eV on V)", "starting_structure": "a calculated one from the Alexandria database"}, "ground_state": {"method": "r²SCAN+U", "program": "dft", "energy_above_hull_meV_per_atom": 23, "band_gap_eV": 1.28, "magnetic_order": "antiferromagnetic", "kind_of_order_is_decided_in_this_method": false}, "notes_on_the_results": {"notes": ["The remaining notes are on the crystal's structure and ground state.", "The crystal's structure is within 0.1 Å of space group R-3m.", "The crystal's relaxation began in space group R-3m with 15 atoms in the primitive cell, and didn't keep that symmetry.", "The magnetic order is undecided, since the lowest states are too close to rank with confidence."]}, "run_times": {"this_property": ["HSE06 single point with band energies (30 atoms, 24 k-points, bands at 5 k-points, spin-polarised): 2.3 min on 16 vCPUs (Intel Xeon)."]}}